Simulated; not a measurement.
{"formula": "AlTiW2O8", "space_group": "P-1", "property": "electric field gradients and quadrupole couplings", "method": {"name": "r²SCAN+U (U = 1.4 eV on Ti and 3 eV on W)", "program": "dft", "known_error": "In our tests on 74 crystals, none a known magnet or with a U, 83 quadrupole couplings lay typically 10% from the measured ones, but small ones can be far off, and in four salts with nearly degenerate d orbitals Fe's Mössbauer splittings were mostly 1.6 to 3 times too large."}, "notes": ["The gradients are for atoms at rest. Vzz is the tensor's principal value of largest size. A coupling is the size of eQVzz/h, for the isotope's tabulated quadrupole moment Q (Stone, IAEA, INDC(NDS)-0833, 2021). A site's number counts its element's sites in the structure's order.", "Spin–orbit coupling is left out, which can move the gradients at and beside W. In our tests it moved some heavy elements' by next to nothing, and Bi's in Bi₂Se₃ by over half.", "We haven't compared a gradient at W1 and W2 with measurement, so the known error doesn't cover it.", "The gradients are those of the magnetic state, whose order, uneven filling of the orbitals or slight distortion can give a site a gradient or an asymmetry that the structure's symmetry forbids. Where it makes a site's atoms differ, the largest is given. An NQR line leaves out the hyperfine field of that order, which would split it.", "The remaining notes are on the crystal's structure and ground state.", "The gap in r²SCAN+U may be too narrow, but a U on Mo or W can also open a gap in a crystal that is really a metal.", "The magnetic orders were compared without spin–orbit coupling, which is strong on W, and can change which is lowest.", "r²SCAN+U can choose the wrong magnetic order, or give one to a crystal that really has none.", "With a U, an order of the d orbitals can distort a crystal far more than it really does."], "caution": "Some of these results are doubtful; see the notes after them.", "values": {"sites": {"Al": {"Vzz_1e21_V_per_m2": 1.08, "asymmetry": 0.76, "Vzz_axis": "towards a neighbouring O", "isotope": "27Al", "quadrupole_coupling_size_MHz": 3.84, "highest_NQR_line_MHz": 1.06}, "Ti": {"Vzz_1e21_V_per_m2": 2.21, "asymmetry": 0.77, "isotope": "49Ti", "quadrupole_coupling_size_MHz": 13.2, "highest_NQR_line_MHz": 2.65}, "W1": {"Vzz_1e21_V_per_m2": -6.04, "asymmetry": 0.56}, "W2": {"Vzz_1e21_V_per_m2": 16.2, "asymmetry": 0.86}, "O1": {"Vzz_1e21_V_per_m2": -3.76, "asymmetry": 0.74, "isotope": "17O", "quadrupole_coupling_size_MHz": 2.33, "highest_NQR_line_MHz": 0.643}, "O2": {"Vzz_1e21_V_per_m2": -4.54, "asymmetry": 0.85, "isotope": "17O", "quadrupole_coupling_size_MHz": 2.81, "highest_NQR_line_MHz": 0.762}, "O3": {"Vzz_1e21_V_per_m2": -6.41, "asymmetry": 0.37, "isotope": "17O", "quadrupole_coupling_size_MHz": 3.97, "highest_NQR_line_MHz": 1.16}, "O4": {"Vzz_1e21_V_per_m2": -4.14, "asymmetry": 0.25, "isotope": "17O", "quadrupole_coupling_size_MHz": 2.56, "highest_NQR_line_MHz": 0.759}, "O5": {"Vzz_1e21_V_per_m2": -5.22, "asymmetry": 0.43, "isotope": "17O", "quadrupole_coupling_size_MHz": 3.23, "highest_NQR_line_MHz": 0.937}, "O6": {"Vzz_1e21_V_per_m2": -3.59, "asymmetry": 0.97, "isotope": "17O", "quadrupole_coupling_size_MHz": 2.22, "highest_NQR_line_MHz": 0.59}, "O7": {"Vzz_1e21_V_per_m2": -4.41, "asymmetry": 0.1, "isotope": "17O", "quadrupole_coupling_size_MHz": 2.73, "highest_NQR_line_MHz": 0.817}, "O8": {"Vzz_1e21_V_per_m2": -2.87, "asymmetry": 0.28, "isotope": "17O", "quadrupole_coupling_size_MHz": 1.78, "highest_NQR_line_MHz": 0.525}}}, "structure": {"cell": {"a": 5.014, "b": 5.496, "c": 9.139, "alpha": 89.46, "beta": 89.07, "gamma": 89.05}, "sites": [["Al", "2i", 0.2453, 0.3441, 0.2504], ["Ti", "2i", 0.2491, 0.3521, 0.74], ["W", "2i", 0.2539, 0.8346, 0.001], ["W", "2i", 0.2566, 0.8469, 0.4975], ["O", "2i", 0.0774, 0.6299, 0.6449], ["O", "2i", 0.0858, 0.6076, 0.1357], ["O", "2i", 0.0949, 0.1178, 0.1112], ["O", "2i", 0.0982, 0.1288, 0.6212], ["O", "2i", 0.399, 0.1216, 0.3777], ["O", "2i", 0.4153, 0.6022, 0.3598], ["O", "2i", 0.4176, 0.1331, 0.8838], ["O", "2i", 0.4275, 0.643, 0.8646]], "relaxed_in": "r²SCAN+U (U = 1.4 eV on Ti and 3 eV on W)", "starting_structure": "a calculated one from the Materials Project"}, "ground_state": {"method": "r²SCAN+U", "program": "dft", "energy_above_hull_meV_per_atom": 45, "magnetic_order": "antiferromagnetic"}, "notes_on_the_results": {"notes": ["By Löwdin's projections, Al's p orbital along the axis of Vzz holds 0.43 electrons, and the two across it 0.44 each on average. These counts move charge from anions to cations, so they compare only between sites with like neighbours, and to about 0.03 electron. In our tests an imbalance of under 0.2 electron followed the gradient poorly.", "Where the asymmetry is near 1, Vzz's sign and axis say little.", "The remaining notes are on the crystal's structure and ground state.", "The crystal's relaxation began in space group P2/c with 24 atoms in the primitive cell, and didn't keep that symmetry.", "Against the structure on which the magnetic orders were first compared, the lowest one's relaxation strains the crystal by up to 1.1% and shifts atoms by up to 0.10 Å.", "The electrons with a U may settle in several states, and this is the lowest that a search found in this cell.", "A U works against bonds between atoms of Mo or W, and favours moments in their place. In this crystal, atoms of Mo or W have moments, and their polyhedra share edges or faces. Not all such neighbours really bond. But if these do, their moments, their couplings and the gap may be false, and a form with shorter bonds may be more stable. An oxide may also seem much more stable than it is: of 36 with such moments, the U lowered the energy above the hull in 28, and by over 100 meV per atom in 11."]}, "run_times": {"this_property": ["r²SCAN+U single point with electric field gradients (24 atoms, 150 k-points, spin-polarised): 93 s on 16 vCPUs (AMD EPYC).", "r²SCAN+U single point (24 atoms, 150 k-points, spin-polarised): 2.2 min on 16 vCPUs (AMD EPYC).", "Together these used 60 vCPU-minutes."]}}